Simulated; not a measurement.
{"formula": "Cu2IrO6", "space_group": "Pnnm", "property": "electric field gradients and quadrupole couplings", "method": {"name": "r²SCAN", "program": "dft", "known_error": "These runs use's own PAW data, which differ from the ground state's."}, "notes": ["The gradients are for atoms at rest. Vzz is the tensor's principal value of largest size. A coupling is the size of eQVzz/h, for the isotope's tabulated quadrupole moment Q (Stone, IAEA, INDC(NDS)-0833, 2021). A site's number counts its element's sites in the structure's order.", "Spin–orbit coupling is left out, which can move the gradients at and beside Ir. In our tests it moved some heavy elements' by next to nothing, and Bi's in Bi₂Se₃ by over half.", "The remaining notes are on the crystal's structure and ground state.", "r²SCAN binds monovalent Cu in oxides too weakly against divalent Cu and the metal, by about 0.1 eV for each Cu atom in our test against measurement. So it makes Cu₂O unstable against CuO and Cu, though the real one is stable."], "caution": "Some of these results are doubtful; see the notes after them.", "values": {"sites": {"Cu": {"Vzz_1e21_V_per_m2": -9.87, "asymmetry": 0.0, "isotope": "63Cu", "quadrupole_coupling_size_MHz": 52.5, "highest_NQR_line_MHz": 26.2}, "Ir": {"Vzz_1e21_V_per_m2": -14.3, "asymmetry": 0.19, "Vzz_axis": "along b", "isotope": "191Ir", "quadrupole_coupling_size_MHz": 281, "highest_NQR_line_MHz": 142}, "O1": {"Vzz_1e21_V_per_m2": -6.7, "asymmetry": 0.21, "isotope": "17O", "quadrupole_coupling_size_MHz": 4.15, "highest_NQR_line_MHz": 1.23}, "O2": {"Vzz_1e21_V_per_m2": 7.57, "asymmetry": 0.91, "isotope": "17O", "quadrupole_coupling_size_MHz": 4.68, "highest_NQR_line_MHz": 1.26}}}, "structure": {"cell": {"a": 4.377, "b": 5.331, "c": 8.04}, "sites": [["Cu", "4e", 0, 0, 0.1823], ["Ir", "2c", 0, 0.5, 0], ["O", "4g", 0.2032, 0.1645, 0], ["O", "8h", 0.2446, 0.6491, 0.164]], "relaxed_in": "r²SCAN", "starting_structure": "a calculated one from the Alexandria database"}, "ground_state": {"method": "r²SCAN", "program": "dft", "energy_above_hull_meV_per_atom": 118, "magnetic_order": "none"}, "notes_on_the_results": {"notes": ["By Löwdin's projections in the DFT code, Ir's d orbitals hold 6.63 electrons, and dxy + dx²−y² − (dxz + dyz)/2 − dz² is −0.24, with z along the axis of Vzz. These counts move charge from anions to cations, so they compare only between sites with like neighbours, and to about 0.03 electron. A positive imbalance makes Vzz more positive, but uneven p orbitals, which aren't counted, often outweigh it.", "The gradient at Ir is less sure than the known error says.", "At Cu, O1 and O2, a coarser mesh of k-points may change the gradient by up to a quarter, or by 0.04 × 10²¹ V/m² where it is small.", "Where the asymmetry is near 1, Vzz's sign and axis say little.", "The remaining notes are on the crystal's structure and ground state.", "By the formula's charges, there are holes on its Cu or its anions, which r²SCAN may spread too far. So the real crystal may have moments or a gap, as most other salts with such holes do in our calculations."]}, "run_times": {"this_property": ["r²SCAN single point with electric field gradients (18 atoms, 972 k-points): 2.2 min on 4 vCPUs (Intel Xeon).", "r²SCAN single point with electric field gradients on a coarser k-mesh as a check (18 atoms, 480 k-points): 29 s on 4 vCPUs (Intel Xeon).", "r²SCAN single point (18 atoms, 480 k-points): 15 s on 16 vCPUs (AMD EPYC).", "Together these used 15 vCPU-minutes."]}}